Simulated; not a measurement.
{"formula": "Tl3CuBr9", "space_group": "Cc", "property": "relaxed structure and formation energy", "method": {"name": "r²SCAN+U+rVV10 (U = 3 eV on Cu)", "program": "our DFT code", "known_error": "On oxides, oxysalts and halides of mono- and divalent Cu in our tests, each left out of the fit of its elements' energies, it missed measured formation enthalpies by 0.02 eV per atom on average. Its competing phases and elements may have used any of our builds. Put on one zero, their energies agreed within 0.13 meV per atom in nine of ten, but about one magnetic run in fifty ended in another state."}, "notes": ["The values with spin–orbit coupling rest on a further run, with no atom moved and the spins started along c. All the others leave it out. In our tests on six compounds, our DFT code and VASP differed by 0.01 eV per atom on average in the coupling's effect on the formation energy.", "The hull is built from a list of measured and predicted phases of these elements, in the same method. Most of those were relaxed by a learned potential and then loosely by DFT, which in a few left the potential's cell as it was.", "The energies of the metals with a U, and of O₂, F₂ and Cl₂, each have a shift that is fitted to measured formation enthalpies.", "A label such as Tl1 counts that element's sites, in the structure's order.", "The formation energy is relative to hcp Tl, Cu's fitted energy and solid Br₂.", "Our list of phases has no other structure of this formula, so none was compared.", "In our tests on five chlorides and bromides, the gap in r²SCAN with a U was up to 1.5 eV too narrow.", "r²SCAN+U+rVV10 can choose the wrong magnetic order, or give one to a crystal that really has none.", "Where Cu is beyond divalent, the gap and the moments can be false: r²SCAN with a U gave both to LaCuO₃, whose films are paramagnetic metals (Wang et al., arXiv:2504.07369, 2025)."], "caution": "Some of these results are doubtful; see the notes after them.", "values": {"formation_energy_eV_per_atom": -0.554, "energy_above_hull_meV_per_atom": 58, "band_gap_eV": 0.75, "gap_is_direct": true, "least_direct_gap_eV": 0.75, "density_g_per_cm3": 5.46, "volume_Å3_per_atom": 32.65, "magnetic_order": "ferromagnetic", "kind_of_order_is_decided_in_this_method": false, "net_moment_μB_per_formula_unit": 1.0, "formation_energy_with_spin_orbit_eV_per_atom": -0.532, "band_gap_with_spin_orbit_eV": 0.71, "dimensions_of_bonding": 3, "is_polar": true, "nearest_neighbours_Å": {"Cu–Br": 2.39, "Tl–Br": 2.53}, "neighbours": {"Tl1": "4 Br at 2.53 to 2.71 Å [TlBr₄ tetrahedron, angles 100 to 118°]", "Tl2": "8 Br at 3.26 to 3.54 Å [1 more Br at 4.07 Å]", "Tl3": "5 Br at 2.57 to 2.80 Å [TlBr₅ square pyramid]", "Cu": "5 Br at 2.39 to 2.78 Å", "Br1 and Br8": "2 Tl (1 at 2.53 to 2.57 and 1 at 3.26 to 3.54 Å) (113 to 125° apart)", "Br2": "2 Tl at 2.60 and 3.42 Å and 1 Cu at 2.78 Å", "Br3": "1 Cu at 2.39 Å and 2 Tl at 3.26 and 3.48 Å", "Br4 and Br5": "1 Cu at 2.45 to 2.51 Å and 2 Tl (1 at 2.74 to 2.79 and 1 at 3.41 to 3.45 Å)", "Br6": "1 Cu at 2.45 Å and 1 Tl at 2.74 Å (Cu–Br–Tl 94°)", "Br7": "2 Tl at 2.71 and 2.80 Å (104° apart)", "Br9": "2 Tl at 2.55 and 3.39 Å (85° apart)"}, "shortest_distances_of_other_pairs_Å": {"Tl–Cu": 3.81}, "lowest_mixture_of_other_formulas": [{"formula": "TlBr3", "space_group": "C2/m", "share_of_atoms": 0.513, "formation_energy_eV_per_atom": -0.577, "structure_is_by_analogy": true}, {"formula": "Tl2Br3", "space_group": "C2/c", "share_of_atoms": 0.256, "formation_energy_eV_per_atom": -0.826, "structure_is_from": "the Materials Project"}, {"formula": "CuBr2", "space_group": "C2/m", "share_of_atoms": 0.231, "formation_energy_eV_per_atom": -0.451, "structure_is_from": "the Materials Project"}], "energy_above_that_mixture_meV_per_atom": 58}, "structure": {"cell": {"a": 18.704, "b": 7.633, "c": 12.729, "beta": 110.89}, "sites": [["Tl", "4a", 0, -0.0365, 0], ["Tl", "4a", 0.1289, 0.4032, 0.0878], ["Tl", "4a", 0.3306, 0.183, 0.5439], ["Cu", "4a", 0.2227, 0.1552, 0.8252], ["Br", "4a", 0.0242, 0.3122, 0.4071], ["Br", "4a", 0.0903, 0.0284, 0.2045], ["Br", "4a", 0.1603, 0.4248, 0.8348], ["Br", "4a", 0.2126, 0.0601, 0.0035], ["Br", "4a", 0.2822, 0.3189, 0.7066], ["Br", "4a", 0.2932, 0.1129, 0.3195], ["Br", "4a", 0.3631, 0.5383, 0.5289], ["Br", "4a", 0.4554, 0.0085, 0.6304], ["Br", "4a", 0.4845, 0.2736, 0.37]], "relaxed_in": "r²SCAN+U+rVV10 (U = 3 eV on Cu)", "before_relaxation": {"source": "a calculated one from the Alexandria database", "space_group": "Cc", "cell": {"a": 20.328, "b": 8.51, "c": 13.018, "beta": 109.78}, "sites": [["Tl", "4a", 0, 0.022, 0], ["Tl", "4a", 0.1078, 0.4514, 0.0498], ["Tl", "4a", 0.3423, 0.1299, 0.5571], ["Cu", "4a", 0.244, 0.1693, 0.8349], ["Br", "4a", 0.0008, 0.2542, 0.4161], ["Br", "4a", 0.103, 0.091, 0.1774], ["Br", "4a", 0.1687, 0.3898, 0.8124], ["Br", "4a", 0.2624, 0.1544, 0.0273], ["Br", "4a", 0.2642, 0.2676, 0.6671], ["Br", "4a", 0.2953, 0.0867, 0.3329], ["Br", "4a", 0.3751, 0.4571, 0.5341], ["Br", "4a", 0.4687, 0.0248, 0.6491], ["Br", "4a", 0.4904, 0.2539, 0.3588]]}}, "notes_on_the_results": {"notes": ["DFT reaches this structure both by itself and after a learned potential has taken the relaxation's first steps. No distortion of lower symmetry was looked for, except any that an order of spins or orbitals brings, so the crystal may be unstable against one.", "Another state ties with parallel spins, which are shown by convention.", "The lowest orders that were compared lie within 1 meV per magnetic atom of each other, so in this method the crystal would order only below about 10 K, if at all, unless other pairs of spins couple more strongly.", "The crystal's relaxation moved far from the starting structure.", "Through its 4 Br, Tl1 shares an edge with 1 Tl, and corners with 2 Tl (Tl–Br–Tl 104 to 113°) and 1 Cu. Through its 8 Br, Tl2 shares edges with 1 Tl and 2 Cu, and corners with 6 Tl and 1 Cu. Through its 5 Br, Tl3 shares an edge with 1 Cu, and corners with 4 Tl (Tl–Br–Tl 104 to 151°) and 1 Cu. Through its 5 Br, Cu shares edges with 3 Tl, and corners with 3 Tl.", "The magnetic order is undecided, since the lowest states are too close to rank with confidence.", "Occupations of the d shells' natural orbitals, out of 1 for each spin, with U = 3 eV on Cu: Cu, majority 1.00 × 3, 0.99 × 2 and minority 1.00 × 3, 0.99, 0.58.", "The electrons with a U may settle in several states, and this is the lowest that a search found in this cell.", "The band gap is direct, at a point near k = (1, 0.17, 0). Both edges of the gap belong to the minority spin. The valence bands are as high at Γ, to within 0.01 eV. Here k is in the reciprocal axes of the conventional cell."]}, "run_times": {"relaxation_and_ground_state": ["The learned potential PET-MAD, first guess at the structure, which DFT may not use (26 atoms): 16 s on 4 vCPUs (AMD EPYC).", "Our DFT code, r²SCAN+U+rVV10 single point, 27 runs: from 13 s (26 atoms, 9 k-points, spin-polarised, light settings) to 2.0 min (26 atoms, 30 k-points, spin-polarised, light settings) on 16 vCPUs (Intel Xeon), summing to 23 min.", "Our DFT code, r²SCAN+U+rVV10 search for the lowest filling of the orbitals, 3 runs (26 atoms, 4 k-points, spin-polarised, light settings): 64 s to 6.2 min each on 4 vCPUs (Intel Xeon), summing to 13 min.", "Our DFT code, r²SCAN+U+rVV10 relaxation, 7 runs (spin-polarised): from 25 s (26 atoms, 15 k-points, 2 steps) to 12 min (26 atoms, 30 k-points, 14 steps) on 16 vCPUs (Intel Xeon), summing to 20 min.", "Our DFT code, r²SCAN+U+rVV10 single point with band energies, 3 runs (26 atoms, spin-polarised): from 61 s (20 k-points, bands at 17 k-points) to 2.7 min (60 k-points, bands at 65 k-points) on 16 vCPUs (Intel Xeon), summing to 5.5 min.", "Our DFT code, r²SCAN+U+rVV10+SOC single point with band energies (26 atoms, 20 k-points, bands at 17 k-points): 91 s on 16 vCPUs (Intel Xeon).", "Together these used 14 vCPU-hours."]}}